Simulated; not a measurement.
{"step": "Ru(C2H5)Cp(CO)2* → RuCp(CO)2* + C2H5*", "covered_by": "H*, 12 in the cell, or 7.5 a nm²", "abbreviations": {"Cp": "cyclopentadienyl, C5H5"}, "face": "Ru(0001)", "about": "Part of a network of reactions for the thermal atomic layer deposition of Ru on itself. The slab was cut from the crystal at rev-vdW-DF2's lattice (a = 2.711, c = 4.276 Å), and is 6.4 Å thick, with its lowest 50% of atoms held. In rev-vdW-DF2's tests of this slab with Cl, CO and an adatom, a finer k-mesh than the energies' moved an energy of adsorption by up to 0.01 eV (0.5%), a wider cell (where the site was the same) by 0.01 eV (0.6%), and more held layers by 0.07 eV (3.3%), where the percentages are of those energies' mean size.", "method": "Plane-wave PAW DFT in our DFT code. rev-vdW-DF2 made the structures and vibrations, from starts that learned potentials proposed, and r²SCAN+rVV10, optB88-vdW and RPBE are single points on those structures. optB88-vdW is close kin to rev-vdW-DF2, so their agreement shows little. RPBE has no dispersion, so it binds large fragments too weakly, to the slab and to each other. A star marks what is adsorbed. Energies are electronic, with no zero-point energy unless they say so. PET-MAD ran with D3 dispersion. The slab is Ru100, with its lowest 50 atoms held, in a cell of 1.59 nm² by 25 Å, with a dipole correction. Its k-mesh is 2×2 shifted for structures and 3×3 shifted for energies, which are extrapolated from a Gaussian smearing of 0.2 eV. Each energy had a search for lower electronic states. rev-vdW-DF2's also tested for a magnet, and the other methods have spin only where it found one. In a bond or a structure the slab's atoms are marked (s) and the layer's (l), and z is from the slab's highest atom under the layer alone. Atoms count as bonded within 1.22 times the sum of their covalent radii plus 0.1 Å, and hollows of different stacking aren't told apart. Wavenumbers are with the slab held still, so by the reduced mass the stretch of a bond to one of its atoms is too low, by up to about half where that atom is much the lighter. The layer is held still too, so the stretch of a heavy atom's bond to one of its light atoms can be several times too low. The layer's copies are spectators, and whatever the equation names is added to them. Every structure has that same count, which stay whole on the slab but are arranged anew, and its energy is taken against the layer alone, as its own search arranged it, which needn't be the lowest way. What is added can squeeze the spectators into the rest of a small cell, which can cost more than on a wide face at this coverage. Only a metal atom that is added, bare or in a complex, may bond to spectators, and not if one of its ligands is their like. Any other bond to one counts as another species, and so as another step. Whether such a layer would form, or last at a process's temperature, isn't tested here. Each reactant and product is at its lowest found, in a cell of its own with the whole layer. But Ru(C2H5)Cp(CO)2* was sought by landing the free molecule, so a lower form may lie behind a barrier. A path may pass through such a form, and the values still count from the given one.", "the_layer_alone_in_rev-vdW-DF2": {"copies_by_their_bonds": {"H to 3 Ru": 12}}, "search": "The learned potential PET-MAD began 18 scans and 40 guesses with the bonds half made, tried tops in 112 further arrangements of the spectators, and refined the lowest. DFT tried 3 of its lowest paths, and a lower one may exist. Moves between sites, of the spectators too, are taken to be faster than the step.", "known_errors": ["Against 15 barriers of small molecules on Ru, Rh, Ir and NiAl, derived from measurements (three are those of functionals that match molecular beams, one of them RPBE), the mean absolute error was 0.41 eV (46% of the mean size) in rev-vdW-DF2, 0.50 (55%) in r²SCAN+rVV10, 0.35 (39%) in optB88-vdW and 0.16 (18%) in RPBE. On average rev-vdW-DF2 put the 7 from the gas 0.56 eV (77%) too low, the 5 splittings on the surface 0.29 eV (31%) too low and the 3 recombinations 0.28 eV (22%) too high. In rev-vdW-DF2, 29 differences between them of over 0.2 eV (0.87 on average) were 58% off, and 86% had the right sign. So rev-vdW-DF2 missed our pass mark (0.2 eV and 25%, with differences under 50% off and 85% right in sign). RPBE met it. Trends between faces are barely tested. No measured case had a halogen, a precursor or a large ligand, or was on Mo or a silicide.", "In all 26 whole reactions that were checked against tabulated enthalpies (of metal halides, carbonyls and RuO₄), all four methods put the way from the gaseous precursor to the film too far uphill, by a mean 1.6 to 1.9 eV a molecule (47% to 57% of the mean size). Their spread doesn't show this error, and how it's shared among the steps is unknown.", "That check is of clean faces. Among spectators only two values were checked, water's binding among O on Ru and CO's barrier to burning among O on Rh (with 0.44 of a layer, against the measured 0.5), and the mean absolute error was 0.18 eV (20% of the mean size) in rev-vdW-DF2, 0.33 (37%) in r²SCAN+rVV10, 0.18 (21%) in optB88-vdW and 0.27 (30%) in RPBE. These are too few for a pass.", "A lower arrangement may exist. A fragment that is no step's reactant has seldom had such a start.", "Of 161 random states and tops on covered faces, a search twice as long from another seed found one lower by over 0.1 eV for 29 (18%), by 1.12 eV at most, and only a higher one for 25. It found one for 1 of the 2 that had none.", "In 14 random cases with no spin in the narrower cells, VASP's r²SCAN+rVV10 gave the saddles' heights over their two ends within 0.008 eV of this program's on average (1.0% of their mean size), and 0.04 eV at worst."], "outcome": "The top is a saddle that was converged on DFT's forces, with a negative curvature along its mode. DFT relaxations from its two sides gave the structures before and after it. Those could stop at 0.05 eV/Å, so either may be a shelf and no true minimum.", "top_above_the_reactants_eV": {"covered": {"rev-vdW-DF2": 0.61, "r²SCAN+rVV10": 0.59, "optB88-vdW": 0.67, "RPBE": 0.76, "range": "0.17 eV, 26% of their mean size (0.08 eV without RPBE)"}, "clean": {"rev-vdW-DF2": 0.44, "r²SCAN+rVV10": 0.4, "optB88-vdW": 0.49, "RPBE": 0.65}}, "top_above_the_free_molecule_eV": {"covered": {"rev-vdW-DF2": -1.99, "r²SCAN+rVV10": -2.49, "optB88-vdW": -1.77, "RPBE": 0.72, "range": "3.21 eV, 184% of their mean size (0.72 eV without RPBE)", "signs": "differ, but only by RPBE's"}, "clean": {"rev-vdW-DF2": -2.37, "r²SCAN+rVV10": -2.91, "optB88-vdW": -2.15, "RPBE": 0.31}}, "rise_of_the_top_from_the_clean_face_eV": {"rev-vdW-DF2": 0.38, "r²SCAN+rVV10": 0.43, "optB88-vdW": 0.38, "RPBE": 0.42, "range": "0.05 eV, 12% of their mean size (0.05 eV without RPBE)", "signs": "agree"}, "entrance": "PET-MAD pressed the molecule through the layer onto the slab and lifted it off in several ways, and DFT relaxed only the highest point of the lowest one or two, with the height of its centre held and springs that keep its bonds from stretching far, which can raise it. A point whose layer then moved by over 0.8 Å is passed over, so the easiest way in may be lower. It lay 2.0 Å from the slab, and at -0.54 eV against the free molecule in rev-vdW-DF2. So no clear barrier over the gas was seen, but the potential may hide one further in. In rev-vdW-DF2 it takes 1.1 eV/Å to hold it there, so it's on a steep slope, and the top lies elsewhere. The layer moved by up to 0.4 Å in that relaxation, so a point further in may lie higher.", "rates": {"about": "By transition-state theory, at kT/h over the highest in free energy of the top and the two sides, with no tunnelling, diffusion or count of equivalent paths. Where two fragments meet, a constant is per site, and is to be multiplied by both coverages. The adsorbate's atoms vibrate harmonically on a rigid slab, with imaginary modes and those under 50 cm⁻¹ raised to that, which understates the entropy of what is loosely bound. They leave out the layer's own vibrations and the entropy of its arrangements. The products apart have no energy here, so no rise to them is counted.", "°C": [200, 300, 400], "forward": {"rev-vdW-DF2_zero_point_change_to_the_top_eV": -0.13, "rev-vdW-DF2_prefactor_over_the_top_at_300_°C_per_s": "5.2e+12", "log10_rate_constant_per_s": {"rev-vdW-DF2": [7.6, 8.5, 9.2], "r²SCAN+rVV10": [7.7, 8.6, 9.3], "optB88-vdW": [6.9, 8.0, 8.7], "RPBE": [5.9, 7.1, 8.0], "range": [1.8, 1.5, 1.3], "range_without_RPBE": [0.8, 0.6, 0.6]}}, "from_the_gas": {"about": "Of an ideal gas that is trapped at every collision, and then either leaves or takes this step, on 15 sites a nm². It assumes a free way to where the path begins, which may be a ready hole in the layer, so the real chance may be orders of magnitude lower.", "collisions_per_site_and_s_at_10_Pa": [5100.0, 4600.0, 4300.0], "log10_chance_per_collision_if_the_way_in_is_free": {"rev-vdW-DF2": [0.0, 0.0, 0.0], "r²SCAN+rVV10": [0.0, 0.0, 0.0], "optB88-vdW": [0.0, 0.0, 0.0], "RPBE": [-13.5, -12.3, -11.4], "range": [13.5, 12.3, 11.4], "range_without_RPBE": [0.0, 0.0, 0.0]}}}, "in_rev-vdW-DF2": {"apart": {"Ru(C2H5)Cp(CO)2*": "Ru to 3 Ru; C to 3 Ru (×2); O to 1 Ru (×2)"}, "along_the_path": {"before": {"eV_against_the_top_on_the_structures_mesh": -0.48, "parting_Ru1–C2_Å": 2.25, "bonded": "Ru to 3 Ru; C to 3 Ru (×2); O to 1 Ru (×2)"}, "top": {"eV_against_the_top_on_the_structures_mesh": 0.0, "parting_Ru1–C2_Å": 2.52, "bonded": "Ru to 3 Ru; C to 1 Ru; H to 1 Ru; C to 3 Ru; O to 1 Ru (×2); C to 2 Ru"}, "after": {"eV_against_the_top_on_the_structures_mesh": -1.09, "parting_Ru1–C2_Å": 3.54, "bonded": "Ru to 3 Ru; C to 2 Ru; H to 1 Ru; C to 3 Ru (×2); O to 1 Ru (×2)"}}, "at_the_top": {"bonds_to_the_slab_Å": {"Ru1–Ru(s)": [2.7, 2.8, 2.82], "C2–Ru(s)": [2.25], "H4–Ru(s)": [1.89], "C19–Ru(s)": [2.06, 2.17, 2.22], "O20–Ru(s)": [2.16], "C21–Ru(s)": [1.99, 2.22], "O22–Ru(s)": [2.22]}, "own_bonds_Å": {"Ru1–C2": 2.52, "C2–H4": 1.21, "C2–C5": 1.52, "Ru1–C9": 2.26, "Ru1–C11": 2.25, "C9–C11": 1.42, "Ru1–C13": 2.23, "C11–C13": 1.44, "Ru1–C15": 2.24, "C13–C15": 1.43, "Ru1–C17": 2.25, "C9–C17": 1.43, "C15–C17": 1.43, "Ru1–C19": 2.02, "C19–O20": 1.27, "Ru1–C21": 2.04, "C21–O22": 1.25}, "bader_charge_e": -0.89, "bader_charges_e": {"Ru1": 0.66, "C2": -0.24, "C5": 0.03, "C9": -0.08, "C11": -0.09, "C13": -0.09, "C15": -0.09, "C17": -0.1, "C19": 0.33, "O20": -1.05, "C21": 0.41, "O22": -1.08}, "work_function_eV": {"the_layer_alone": 5.31, "with_it": 4.32}, "wavenumbers_cm-1": "350i 58 64 71 83 116 128 139 150 159 184 208 252 272 291 316 325 328 340 349 371 415 426 442 513 565 569 581 804 809 812 829 835 855 896 906 954 985 991 1001 1046 1047 1077 1105 1121 1246 1258 1332 1339 1342 1356 1403 1410 1416 1421 1424 1840 2926 2988 3015 3029 3131 3135 3143 3150 3156", "to_the_nearest_spectators_Å": ["H6–H(l) 2.48", "H4–H(l) 2.57", "H18–H(l) 2.74"], "structure_Å": "Ru1 0.00 0.00 2.40; C2 -2.29 1.05 2.38; H3 -2.65 0.16 2.89; H4 -3.20 1.19 1.60; C5 -2.35 2.29 3.25; H6 -1.92 3.18 2.77; H7 -3.41 2.52 3.48; H8 -1.83 2.14 4.20; C9 0.23 -1.47 4.10; H10 -0.27 -2.44 4.09; C11 -0.31 -0.26 4.61; H12 -1.29 -0.15 5.08; C13 0.64 0.79 4.38; H14 0.53 1.84 4.64; C15 1.78 0.20 3.74; H16 2.67 0.73 3.41; C17 1.52 -1.19 3.55; H18 2.19 -1.91 3.07; C19 0.21 1.81 1.52; O20 0.30 2.95 2.07; C21 -1.29 -1.36 1.58; O22 -2.30 -1.87 2.10; Ru(s) -1.42 0.93 0.30; Ru(s) -0.03 -1.53 0.05; Ru(s) 1.33 0.87 0.06; Ru(s) -4.13 0.90 -0.02; Ru(s) -0.02 3.30 -0.04; Ru(s) -2.80 -1.53 -0.03; H(l) -2.72 4.78 1.05; H(l) -5.46 0.10 1.04; H(l) 4.01 -2.25 1.06"}}, "run_times": ["a search for a fragment's layers with the learned potential PET-MAD (138 atoms): 2,236 s on 16 vCPUs (AMD EPYC).", "anneals by molecular dynamics, and relaxations with a learned potential, and not DFT (112 atoms): 96 s on one shared H100.", "relaxations with a learned potential, and not DFT (112 atoms): 1 s on one shared H100.", "rev-vdW-DF2 relaxation of a slab in our DFT code, 4 runs (112 atoms): 59 to 76 s each on 16 vCPUs (AMD EPYC).", "rev-vdW-DF2 single point on a slab in our DFT code, with a search for lower electronic states, 4 runs (112 to 134 atoms): 41 to 1,091 s each on 16 vCPUs (AMD EPYC).", "a search for a fragment's poses with the learned potential PET-MAD (122 atoms): 853 s on 16 vCPUs (AMD EPYC).", "a search for a step's saddles with the learned potential PET-MAD, 2 runs (122 to 134 atoms): 1,216 to 1,918 s each on 16 vCPUs (AMD EPYC).", "a search for a fragment's poses among spectators with the learned potential PET-MAD (134 atoms): 1,351 s on 16 vCPUs (AMD EPYC).", "rev-vdW-DF2 search for a saddle and its ends in our DFT code, with the learned potential PET-MAD choosing the steps (134 atoms): 2,354 s on 16 vCPUs (AMD EPYC).", "r²SCAN+rVV10 single point on a slab in our DFT code, with a search for lower electronic states, 2 runs (112 to 134 atoms): 263 to 413 s each on 16 vCPUs (AMD EPYC).", "optB88-vdW single point on a slab in our DFT code, with a search for lower electronic states, 2 runs (112 to 134 atoms): 119 to 121 s each on 16 vCPUs (AMD EPYC).", "RPBE single point on a slab in our DFT code, with a search for lower electronic states, 2 runs (112 to 134 atoms): 62 to 178 s each on 16 vCPUs (AMD EPYC, Intel Xeon).", "rev-vdW-DF2 force constants of an adsorbate by finite differences in our DFT code, 4 runs (134 atoms): 1,576 to 2,966 s each on 16 vCPUs (AMD EPYC, Intel Xeon)."]}